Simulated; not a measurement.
{"formula": "Bi2Te3", "space_group": "R-3m", "property": "the gap's shift by zero-point motion and by warming, and its slope", "method": {"name": "the gap with temperature, starting from the crystal as relaxed in r²SCAN+rVV10", "program": "VASP 6.6.1; our DFT code; the learned potential PET-OMAD", "settings": {"functional": "r2SCAN"}, "run_in": "r²SCAN", "in_general": "Second-order perturbation theory (Allen, Heine and Cardona, non-adiabatic) shifts the ground state's band edges by PBEsol's or r²SCAN's harmonic phonons, corrected for long polar waves. Thermal expansion comes from a learned potential, which relaxes the crystal itself, and its effect from the ground state's method. Anharmonicity, spin–orbit coupling and excitons are omitted. PBE's zero-point shifts mostly lie within 25% of measured ones (Miglio and others, 2020), and slopes are usually too gentle. A run that names no functional takes r²SCAN where the tool allows that for the crystal, and otherwise PBEsol. In our tests on 15 crystals, r²SCAN's zero-point shifts were 40% over measured ones at the median. PBEsol's shifts are ABINIT's or Quantum ESPRESSO 7.5's, with our own pseudopotentials. r²SCAN's are VASP's, from displaced supercells. Our scripts join the sums and work out α, the expansion, supercells' force constants and, outside ABINIT, the longest waves."}, "caution": "Some of these results are doubtful; see the notes after them.", "structure": {"cell": {"a": 4.393, "c": 31.47}, "sites": [["Bi", "6c", 0, 0, 0.3982], ["Te", "3a", 0, 0, 0], ["Te", "6c", 0, 0, 0.2141]], "relaxed_in": "r²SCAN+rVV10", "starting_structure": "a measured one from the Crystallography Open Database"}, "values": {"zero-point_shift_of_the_gap_with_r²SCAN's_phonons_in_meV": null, "shift_of_the_gap_at_300_K_from_the_static_crystal's_with_r²SCAN's_phonons_in_meV": null, "change_of_the_gap_with_temperature_near_300_K_with_r²SCAN's_phonons_in_meV/K": null, "change_of_the_gap_with_temperature_near_300_K_at_a_fixed_lattice_with_r²SCAN's_phonons_in_meV/K": null, "zero-point_shift_of_the_gap_at_a_fixed_lattice_with_r²SCAN's_phonons_in_meV": null, "shift_of_the_gap_at_300_K_at_a_fixed_lattice_with_r²SCAN's_phonons_in_meV": null, "band_gap_at_300_K_with_r²SCAN's_phonons_in_eV": null, "Fröhlich_coupling_α_of_the_more_strongly_coupled_carrier_with_r²SCAN's_phonons": null}, "notes_on_the_results": {"notes": ["The gap with temperature, by the non-adiabatic theory of Allen, Heine and Cardona in VASP, with r²SCAN's electrons and harmonic phonons in the ground state's own cell: not settled. In r²SCAN a phonon branch is imaginary or nearly so between the wave vectors that were calculated. Either the crystal is close to a distortion or the interpolation fails, and harmonic averages can't be trusted. What was calculated follows, but may be far off, and counts as no value. Between the ground state's band edges this calculation has a gap of 0.70 eV.", "At a fixed lattice, zero-point motion moves the valence edge (at Γ) by +6 meV and the conduction edge (at Γ) by −13, and so the gap by −19. At 300 K these are +6, −56 and −62 meV.", "For comparison, the long-range field of polar phonons alone would bind a hole by 5 meV (α = 0.35, with ⟨√m⟩² = 0.19 electron masses), and an electron by 4 meV (α = 0.3, with ⟨√m⟩² = 0.14 electron masses). That is Fröhlich's αħω, with ε∞ = 24.2, ε₀ = 73.7 and a mean polar phonon of 15 meV. The Born charges and ε∞ are by perturbation theory in our DFT code, with r²SCAN.", "The phonons' mean energy is 10 meV. The atoms' root mean square displacements along one axis at 0 and 300 K are, in pm: Te 4.2 and 13.1; Bi 4.0 and 14.4.", "The thermal expansion is by the quasi-harmonic approximation to first order, in the learned potential PET-OMAD, on a structure that the potential relaxed and DFT didn't. Put on the ground state's own cell, it changes the volume by +0.24% at 0 K and +1.21% at 300 K, by which temperature it has changed a by +1.84% and c by −2.41%. In r²SCAN+rVV10 that moves the gap by −30 and −200 meV, with a slope of −0.584 meV/K near 300 K. That expansion may be far off, as the learned potential that gives it has no dispersion, which layers, chains and molecules need.", "At a fixed lattice, the gap changes by −0.169 meV/K near 300 K. With the expansion's −30 and −200 meV, its shifts at 0 and 300 K would be −49 and −262 meV, with a slope of −0.753 meV/K, but those totals count as no value. None of these shifts is settled.", "The phonons were calculated in one supercell, of 135 atoms and with one wave vector for its electrons, and interpolated to a mesh of 22×22×22, with a correction for longer polar waves. Halving that mesh moves the shifts at 0 and 300 K by 6 and 2 meV, and the slope by 0.01 meV/K. Some phonons come out imaginary or next to zero from the interpolation, and the imaginary ones are left out. Spin–orbit coupling is left out, which with Te and Bi can change an edge and its shift.", "A second run, in a wider supercell, could outlast the 20 hours that a run is given here."]}, "run_times": {"this_calculation": ["Our DFT code, r²SCAN single point (5 atoms, 338 k-points): 7 s on 4 vCPUs (Intel Xeon).", "Our DFT code, r²SCAN DFPT permittivity and Born charges with their ground state (5 atoms, 338 k-points, 4,096-point k-mesh for the field's response in a reduced basis): 35 min on 32 vCPUs (Intel Xeon).", "The learned potential PET-OMAD, relaxation, and quasi-harmonic phonons in supercells (5-atom unit cell): 40 s on 4 vCPUs (Intel Xeon).", "Our DFT code, r²SCAN+rVV10 single point, 4 runs (5 atoms, 338 k-points): 8 to 14 s each on 4 vCPUs (Intel Xeon), summing to 45 s.", "Our DFT code, r²SCAN+rVV10 single point with band energies, 4 runs (5 atoms): from 11 s (144 k-points, bands at 34 k-points) to 13 s (196 k-points, bands at 25 k-points) on 4 vCPUs (Intel Xeon), summing to 49 s."]}}